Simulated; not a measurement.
{"formula": "Na2AgCuF6", "space_group": "P2_1/c", "property": "magnetic ground state among collinear orders", "method": {"name": "r²SCAN", "program": "dft", "known_error": "On insulators without a U in our tests, it told rightly whether a magnet has a net moment or is an antiferromagnet in 124 of 135, missed measured ordered moments by 0.4 μB on average, and gave an order to 9 of 22 that really have none. Its competing phases and elements may have used any of our builds. Put on one zero, their energies agreed within 0.13 meV per atom in nine of ten, but about one magnetic run in fifty ended in another state."}, "notes": ["The moments are spins alone, and a site's is that within a sphere whose radius is about 0.4 of its atom's shortest bond.", "A label such as F1 counts that element's sites, in the structure's order."], "caution": "Some of these results are doubtful; see the notes after them.", "values": {"magnetic_order": "antiferromagnetic", "kind_of_order_is_decided_in_this_method": true, "net_moment_μB_per_formula_unit": 0.0, "site_moments_μB": {"Ag": [0.04, -0.04], "Cu": [1.08, -1.08], "F1": [0.1, -0.1], "F2": [0.1, -0.1], "F3": [0.1, -0.1]}, "list_of_orders": [{"order": "the ground state's order (spins opposed in none of the Cu–Cu pairs at 5.47 Å, half at 5.59 Å and all at 5.80 Å)", "energy_meV_per_magnetic_atom": -16.1}, {"order": "spins opposed in all of the Cu–Cu pairs at 5.47 Å, all at 5.59 Å and none at 5.80 Å", "energy_meV_per_magnetic_atom": -15.5}, {"order": "spins opposed in all of the Cu–Cu pairs at 5.47 Å, none at 5.59 Å and none at 5.80 Å", "energy_meV_per_magnetic_atom": -14.0}, {"order": "spins opposed in all of the Cu–Cu pairs at 5.47 Å, half at 5.59 Å and none at 5.80 Å", "energy_meV_per_magnetic_atom": -13.5}, {"order": "parallel spins", "energy_meV_per_magnetic_atom": 0}]}, "structure": {"cell": {"a": 5.468, "b": 5.8, "c": 9.55, "beta": 123.83}, "sites": [["Na", "4e", 0.2191, 0.056, 0.7365], ["Ag", "2a", 0, 0, 0], ["Cu", "2d", 0.5, 0, 0.5], ["F", "4e", 0.1642, 0.1751, 0.4554], ["F", "4e", 0.2507, 0.7317, 0.4129], ["F", "4e", 0.4049, 0.0764, 0.2801]], "relaxed_in": "r²SCAN", "starting_structure": "a calculated one from the Alexandria database"}, "ground_state": {"method": "r²SCAN", "program": "dft", "energy_above_hull_meV_per_atom": 0}, "notes_on_the_results": {"notes": ["By their coarse meshes of k-points, the list's energies can be several meV off.", "Spins are parallel out to 5.47 Å, and opposed in half of the Cu–Cu pairs at 5.59 Å and in half at 5.66 Å. The spins form (010) layers 2.9 Å apart, two up and two down.", "This is the lowest state found from nine collinear starts. The list's distances and energies, per Cu, are from rougher runs with fewer k-points, on the structure relaxed from parallel spins. With the full k-points, and relaxed only where that promised a gain, this state lies 15.4 meV per Cu below parallel spins. Relaxing this order promised next to no gain, so its structure is the one to which the parallel start relaxed. The list leaves out further states, from −12.7 up.", "Without a U, the gap in r²SCAN of a compound with moments on an open d shell can be several times too narrow."]}}